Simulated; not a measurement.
{"series": "Crystals in Pnma with 4 Ca, 4 Cd and 4 X in the primitive cell: Hall coefficients", "what_changes": "the element X, and at times its site or the structure's type", "about": "These values are gathered from the members' own records, and the series may have further members that aren't given here. A pair of members is compared in the methods that have both. The methods disagree on it if two put it in opposite orders, each by more than any stated margin, and it's otherwise too close to tell if one is within that margin. Signs are counted likewise. A percentage is null where the mean size is within the margin. Agreement between methods doesn't show that they're right.", "quantities": [{"quantity": "the mean weak-field Hall coefficient at 295 K, for equal mean free paths, in 1e-10 m³/C", "methods_and_checks": ["Plane-wave PAW DFT, on perfect crystals at zero pressure, some of which may really be disordered, or stable only at another pressure or temperature. The main method is r²SCAN. Every method takes the main one's 0 K lattice. The transport is semiclassical, and the scattering isn't calculated: all states are assumed to have equal paths. The mean is a third of the Hall tensor's trace, and is negative for electrons. Our Hall coefficients missed their lab check, which was fixed beforehand for equal paths. In 15 nonmagnetic compounds at room temperature, two of them silicides and none an aluminide, the main method's differed from the measured ones by a median 59%, with one sign wrong, and 5 of 14 elements' signs were wrong too. For equal times the compounds' differed by 57%, with no sign wrong. With the phonons' own scattering they differed by 39%, with no sign wrong, in the 14 that gave a value. Most of the measurements are of films or were read off figures, and three doubtful ones were left out. Other studies of three of our worst misses, which we looked for only afterwards, differ from those used by up to tenfold and lie nearer to ours, so these figures may overstate our errors up to twofold."], "members": [{"member": "CaPdCd (Pnma)", "note": "For a field along at least one axis, the Hall coefficient's sign depends on the scattering.", "r²SCAN": -1.61, "PBEsol": -1.5, "LAK": -1.63, "HSE06": -1.57, "r²SCAN with spin–orbit coupling": -1.62}, {"member": "CaPtCd (Pnma)", "note": "In r²SCAN its bands' parts of the mean Hall coefficient for equal paths nearly cancel, so unequal scattering could change even its sign.", "r²SCAN": -1.53, "PBEsol": -1.39, "LAK": -1.43, "HSE06": -1.49, "r²SCAN with spin–orbit coupling": -1.03}, {"member": "CaAuCd (Pnma)", "note": "In HSE06 the program warned of a possible lower state, with a gap or unpaired spins, though true metals can get that warning too. None was searched for. For a field along at least one axis, the Hall coefficient's sign depends on the scattering. In r²SCAN its bands' parts of the mean Hall coefficient for equal paths nearly cancel, so unequal scattering could change even its sign.", "r²SCAN": 0.775, "PBEsol": 0.84, "LAK": 0.828, "HSE06": 0.879, "r²SCAN with spin–orbit coupling": 1.18}], "agreement": {"margin": 0.05, "all methods": {"on_each_member's_sign": {"agree": 3, "disagree": 0}, "on_each_pair's_order": {"agree": 3, "disagree": 0}}, "PBEsol against r²SCAN": {"on_each_member's_sign": {"agree": 3, "disagree": 0}, "on_each_pair's_order": {"agree": 3, "disagree": 0}, "mean_difference": 0.105, "mean_absolute_difference_as_percent_of_the_mean_size": 8.0, "mean_absolute_difference_in_changes_between_members_as_percent_of_their_mean_size": 3.1}, "LAK against r²SCAN": {"on_each_member's_sign": {"agree": 3, "disagree": 0}, "on_each_pair's_order": {"agree": 3, "disagree": 0}, "mean_difference": 0.0443, "mean_absolute_difference_as_percent_of_the_mean_size": 4.4, "mean_absolute_difference_in_changes_between_members_as_percent_of_their_mean_size": 5.0}, "HSE06 against r²SCAN": {"on_each_member's_sign": {"agree": 3, "disagree": 0}, "on_each_pair's_order": {"agree": 3, "disagree": 0}, "mean_difference": 0.0613, "mean_absolute_difference_as_percent_of_the_mean_size": 4.7, "mean_absolute_difference_in_changes_between_members_as_percent_of_their_mean_size": 2.7}, "r²SCAN with spin–orbit coupling against r²SCAN": {"on_each_member's_sign": {"agree": 3, "disagree": 0}, "on_each_pair's_order": {"agree": 3, "disagree": 0}, "mean_difference": 0.298, "mean_absolute_difference_as_percent_of_the_mean_size": 23.4, "mean_absolute_difference_in_changes_between_members_as_percent_of_their_mean_size": 21.4}}}, {"quantity": "the mean weak-field Hall coefficient at 295 K, for equal relaxation times, in 1e-10 m³/C", "methods_and_checks": ["Plane-wave PAW DFT, on perfect crystals at zero pressure, some of which may really be disordered, or stable only at another pressure or temperature. The main method is r²SCAN. Every method takes the main one's 0 K lattice. The transport is semiclassical, and the scattering isn't calculated: all states are assumed to have equal times. The mean is a third of the Hall tensor's trace, and is negative for electrons. Our Hall coefficients missed their lab check, which was fixed beforehand for equal paths. In 15 nonmagnetic compounds at room temperature, two of them silicides and none an aluminide, the main method's differed from the measured ones by a median 59%, with one sign wrong, and 5 of 14 elements' signs were wrong too. For equal times the compounds' differed by 57%, with no sign wrong. With the phonons' own scattering they differed by 39%, with no sign wrong, in the 14 that gave a value. Most of the measurements are of films or were read off figures, and three doubtful ones were left out. Other studies of three of our worst misses, which we looked for only afterwards, differ from those used by up to tenfold and lie nearer to ours, so these figures may overstate our errors up to twofold."], "members": [{"member": "CaPdCd (Pnma)", "note": "For a field along at least one axis, the Hall coefficient's sign depends on the scattering.", "r²SCAN": -0.621, "PBEsol": -0.711, "LAK": -0.766, "HSE06": -0.534, "r²SCAN with spin–orbit coupling": -0.699}, {"member": "CaPtCd (Pnma)", "note": "In r²SCAN its bands' parts of the mean Hall coefficient for equal paths nearly cancel, so unequal scattering could change even its sign.", "r²SCAN": -0.314, "PBEsol": -0.314, "LAK": -0.298, "HSE06": -0.27, "r²SCAN with spin–orbit coupling": -0.205}, {"member": "CaAuCd (Pnma)", "note": "In HSE06 the program warned of a possible lower state, with a gap or unpaired spins, though true metals can get that warning too. None was searched for. For a field along at least one axis, the Hall coefficient's sign depends on the scattering. In r²SCAN its bands' parts of the mean Hall coefficient for equal paths nearly cancel, so unequal scattering could change even its sign.", "r²SCAN": 0.457, "PBEsol": 0.558, "LAK": 0.472, "HSE06": 0.548, "r²SCAN with spin–orbit coupling": 1.13}], "agreement": {"margin": 0.05, "all methods": {"on_each_member's_sign": {"agree": 3, "disagree": 0}, "on_each_pair's_order": {"agree": 3, "disagree": 0}}, "PBEsol against r²SCAN": {"on_each_member's_sign": {"agree": 3, "disagree": 0}, "on_each_pair's_order": {"agree": 3, "disagree": 0}, "mean_difference": 0.00367, "mean_absolute_difference_as_percent_of_the_mean_size": 13.7, "mean_absolute_difference_in_changes_between_members_as_percent_of_their_mean_size": 17.7}, "LAK against r²SCAN": {"on_each_member's_sign": {"agree": 3, "disagree": 0}, "on_each_pair's_order": {"agree": 3, "disagree": 0}, "mean_difference": -0.038, "mean_absolute_difference_as_percent_of_the_mean_size": 12.6, "mean_absolute_difference_in_changes_between_members_as_percent_of_their_mean_size": 14.9}, "HSE06 against r²SCAN": {"on_each_member's_sign": {"agree": 3, "disagree": 0}, "on_each_pair's_order": {"agree": 3, "disagree": 0}, "mean_difference": 0.074, "mean_absolute_difference_as_percent_of_the_mean_size": 15.9, "mean_absolute_difference_in_changes_between_members_as_percent_of_their_mean_size": 4.4}, "r²SCAN with spin–orbit coupling against r²SCAN": {"on_each_member's_sign": {"agree": 3, "disagree": 0}, "on_each_pair's_order": {"agree": 3, "disagree": 0}, "mean_difference": 0.235, "mean_absolute_difference_as_percent_of_the_mean_size": 61.8, "mean_absolute_difference_in_changes_between_members_as_percent_of_their_mean_size": 69.7}}}, {"quantity": "the transverse magnetoresistance at 295 K, in 10 T and for a path of 10 nm, in %", "methods_and_checks": ["Plane-wave PAW DFT, on perfect crystals at zero pressure, some of which may really be disordered, or stable only at another pressure or temperature. The main method is r²SCAN. Every method takes the main one's 0 K lattice. The transport is semiclassical, and the scattering isn't calculated: all states are assumed to have equal paths. It's a mean over three axes at right angles, and has no lab check."], "members": [{"member": "CaPdCd (Pnma)", "r²SCAN": 3.3, "PBEsol": 3.4, "LAK": 3.5, "HSE06": 3.5, "r²SCAN with spin–orbit coupling": 4.5}, {"member": "CaPtCd (Pnma)", "r²SCAN": 2.8, "PBEsol": 2.9, "LAK": 2.9, "HSE06": 2.9, "r²SCAN with spin–orbit coupling": 3.6}, {"member": "CaAuCd (Pnma)", "note": "In HSE06 the program warned of a possible lower state, with a gap or unpaired spins, though true metals can get that warning too. None was searched for.", "r²SCAN": 3.1, "PBEsol": 3.2, "LAK": 3.1, "HSE06": 3.4, "r²SCAN with spin–orbit coupling": 2.8}], "agreement": {"margin": 0.01, "all methods": {"on_each_member's_sign": {"agree": 3, "disagree": 0}, "on_each_pair's_order": {"agree": 2, "disagree": 1}}, "PBEsol against r²SCAN": {"on_each_member's_sign": {"agree": 3, "disagree": 0}, "on_each_pair's_order": {"agree": 3, "disagree": 0}, "mean_difference": 0.1, "mean_absolute_difference_as_percent_of_the_mean_size": 3.3, "mean_absolute_difference_in_changes_between_members_as_percent_of_their_mean_size": 0.0}, "LAK against r²SCAN": {"on_each_member's_sign": {"agree": 3, "disagree": 0}, "on_each_pair's_order": {"agree": 3, "disagree": 0}, "mean_difference": 0.1, "mean_absolute_difference_as_percent_of_the_mean_size": 3.3, "mean_absolute_difference_in_changes_between_members_as_percent_of_their_mean_size": 40.0}, "HSE06 against r²SCAN": {"on_each_member's_sign": {"agree": 3, "disagree": 0}, "on_each_pair's_order": {"agree": 3, "disagree": 0}, "mean_difference": 0.2, "mean_absolute_difference_as_percent_of_the_mean_size": 6.5, "mean_absolute_difference_in_changes_between_members_as_percent_of_their_mean_size": 40.0}, "r²SCAN with spin–orbit coupling against r²SCAN": {"on_each_member's_sign": {"agree": 3, "disagree": 0}, "on_each_pair's_order": {"agree": 2, "disagree": 1}, "mean_difference": 0.567, "mean_absolute_difference_as_percent_of_the_mean_size": 25.0, "mean_absolute_difference_in_changes_between_members_as_percent_of_their_mean_size": 300.0}}}]}